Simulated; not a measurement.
{"formula": "V2MoO6", "space_group": "P4_2/mnm", "property": "plasma frequency and Fermi velocity", "method": {"name": "r²SCAN+U (U = 1 eV on V and 2.7 eV on Mo)", "program": "The DFT code and BoltzTraP2 26.3.1", "known_error": "In our tests on 28 metals, its plasma frequencies missed the measured ones by 13% in the median and were mostly too high, most of all in the magnets Fe and FeSn, at 1.7 and 2.6 times the measured."}, "notes": ["BoltzTraP2 interpolated the bands from 3368 irreducible k-points. The sums over the Fermi surface are at 300 K, without spin–orbit coupling. The plasma frequency is Drude's, unscreened. All electrons are taken to have one mean free path λ, which isn't calculated. Correlations that make electrons heavier are left out.", "These figures depend on the U, and this method can leave a real Mott insulator metallic.", "These are the figures of the magnetic order that is given, and can change much with that order.", "The remaining notes are on the crystal's structure and ground state.", "r²SCAN+U can choose the wrong magnetic order, or give one to a crystal that really has none.", "A U can give moments to a compound with one d electron that really has none, as it does the metal SrVO₃, and VO₂, whose ions really pair."], "caution": "The crystal's structure or ground state is in some doubt; see the notes after the results.", "structure": {"cell": {"a": 4.527, "c": 9.125}, "sites": [["V", "4e", 0, 0, 0.334], ["Mo", "2a", 0, 0, 0], ["O", "4f", 0.304, 0.304, 0], ["O", "8j", 0.2991, 0.2991, 0.3311]], "relaxed_in": "r²SCAN+U (U = 1 eV on V and 2.7 eV on Mo)", "starting_structure": "a guess, made by putting other elements into another crystal's structure, and relaxing or resizing it with learned potentials"}, "values": {"plasma_frequency_eV": 2.52, "rms_fermi_velocity_1e5_m_per_s": 3.87, "resistivity_times_mean_free_path_1e-16_ohm_m2": 31.0, "lowest_plasma_frequency_eV": 2.17, "highest_plasma_frequency_eV": 2.68, "resistivity_times_mean_free_path_along_best_axis_1e-16_ohm_m2": 27.6, "resistivity_times_mean_free_path_along_worst_axis_1e-16_ohm_m2": 41.1, "spin_polarisation_of_current_percent": 100}, "ground_state": {"method": "r²SCAN+U", "program": "dft", "energy_above_hull_meV_per_atom": 11, "magnetic_order": "ferromagnetic"}, "notes_on_the_results": {"notes": ["The plasma frequency is 2.68 eV in the ab plane and 2.17 along c, with a root mean square of 2.52.", "The resistivity times λ is 27.6 × 10⁻¹⁶ Ω m² in the ab plane and 41.1 along c, with a harmonic mean of 31.0.", "The mean plasma frequency is 2.52 eV for the majority spin and 0.00 eV for the minority spin, which add in squares. In these sums the two spins have 0.17 and 0.00 states per eV and atom. With one relaxation time, the current's spin polarisation is 100%, in favour of the majority spin.", "The remaining notes are on the crystal's structure and ground state.", "The gap depends on the magnetic order: on the k-points of the final runs in r²SCAN+U, an order with opposed spins at +13.8 meV per V or Mo atom has a gap of about 0.3 eV, where the given order has none.", "The crystal comes out as a metal with its U, which suits insulators: a U favours moments, and an order of charges or orbitals that would open a gap can be missed."]}, "run_times": {"this_property": ["r²SCAN+U single point with band energies, 15 runs (18 atoms, 486 k-points, spin-polarised): from 27 s (bands at 80 k-points) to 65 s (bands at 562 k-points) on 16 vCPUs (AMD EPYC), summing to 13 min.", "BoltzTraP2, band interpolation and Boltzmann transport, 4 runs (18 atoms, 6 bands): from 2 s (80 irreducible k-points) to 9 s (1,216 irreducible k-points) on 4 vCPUs, summing to 17 s.", "BoltzTraP2, band interpolation and Boltzmann transport (18 atoms, 6 bands, 3,368 irreducible k-points): 49 s on 32 vCPUs (AMD EPYC).", "Together these used 4.0 vCPU-hours."]}}